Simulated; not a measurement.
{"material": "amorphous Si₅₉Al₄₁ oxynitride with 38% N", "family": "silicate glasses and oxynitrides", "design": {"base": "Si", "second": "Al", "second_percent": 41, "third": null, "third_percent": 0, "fourth": null, "fourth_percent": 0, "nitrogen": 38}, "nominal_atomic_percent": {"Al": 16.35, "N": 22.85, "O": 37.28, "Si": 23.52}, "method": "One cell of this glass, which learned potentials quenched from the melt and DFT then relaxed. One cell's values scatter about the glass's. Springs kept the hot anions from pairing. So fast a quench leaves more disorder than a real glass has, and the composition may really crystallise or unmix. VASP then calculated the cells in r²SCAN+rVV10 at one k-point, without spin. A cell counts as relaxed if no force is over 0.15 eV/Å. A learned potential proposes how the ions follow a strain or a field, and directions in which it slides are pinned. That can leave one cell's modulus a fifth too high. The moduli are Voigt's averages, an upper bound. Neighbours are counted within 1.32 times the cation's usual distance to its three nearest anions, and their means are over the cations. The mean bond length averages each kind of bond's median. The formation energy is from the elements' crystals and molecules, whose runs had their own cutoff and k-meshes, with no correction. The electrons' responses are plain r²SCAN's. The spectrum is of independent electrons on a finer mesh, with the empty bands raised by HSE06's shift. Tauc's line is fitted where α is 30,000 to 200,000 per cm, and no gap is given where it ends well below the cells' lowest transitions. The index is at 633 nm, from ε∞ in a finite field, with that spectrum's dispersion.", "check_against_measurements": {"summary": "Against measurements on dense films and bulk glasses of oxides and oxynitrides, this method's mean error, and its root-mean-square error in a change, were: density 1% low and 5% (45 cases); Young's modulus 18% low and 21% (29 cases); index 1% high and 3% (34 cases); dielectric constant κ 3% low and 37% (76 cases); Tauc gap 13% low and 23% (31 cases, and 1 with no value). Over amorphous materials of all sorts, they were 1% high and 2% for 50 bond lengths, and 1% high and 13% for 53 coordination numbers. No formation energy or thermal conductivity was compared.", "properties": {"density": {"bar": "met", "least_change_taken_as_resolved": "12%"}, "Young's modulus": {"bar": "missed, with an error in a change of 21% (23% among films), against a bar of 11% and 64% for predicting no change", "least_change_taken_as_resolved": "26%"}, "refractive index": {"bar": "missed, with an error in a change of 4.1% among films, against a bar of 3.5% and 19% for predicting no change", "least_change_taken_as_resolved": "7%"}, "dielectric constant κ": {"bar": "missed, with an error in a change of 37% (45% among films), against a bar of 15% and 90% for predicting no change", "least_change_taken_as_resolved": "45%"}, "Tauc gap": {"bar": "missed, with an error in a change of 23%, against a bar of 9% and 39% for predicting no change", "least_change_taken_as_resolved": "26%"}, "mean bond length": {"bar": "missed, with an error in a change of 2.7% among films, against a bar of 2% and 22% for predicting no change", "least_change_taken_as_resolved": "4%"}, "mean coordination number": {"bar": "missed, with an error in a change of 13% (15% among films), against a bar of 10% and 69% for predicting no change", "least_change_taken_as_resolved": "17%"}}}, "atoms_in_the_cell": {"Al": 16, "N": 24, "O": 38, "Si": 25}, "density_g_per_cm3": 2.84, "youngs_modulus_gpa": 143.406, "mean_coordination": 4.122, "mean_bond_length_angstrom": 1.753, "formation_energy_ev_per_atom": -2.205, "static_dielectric_constant": 7.266, "refractive_index": 1.76, "tauc_gap_ev": 5.136, "bulk_modulus_gpa": 88.693, "shear_modulus_gpa": 58.271, "electronic_dielectric_constant": 3.033, "hse06_gap_between_levels_at_gamma_ev": 4.013, "failures": [], "structure_from_the_learned_potential": {"cubic_cell_side_angstrom": 10.688, "positions_angstrom": {"Al": [[9.197, 10.168, 0.137], [5.341, 7.434, 6.562], [4.751, 2.363, 6.219], [6.996, 1.033, 6.696], [2.996, 0.328, 4.355], [10.188, 1.033, 5.435], [8.649, 9.892, 2.843], [7.983, 4.568, 2.321], [0.446, 6.581, 7.014], [8.517, 6.12, 7.103], [6.982, 6.439, 10.075], [3.989, 5.22, 7.258], [7.547, 1.723, 4.223], [3.428, 5.356, 4.556], [3.966, 5.222, 10.193], [4.482, 7.982, 9.28]], "N": [[8.607, 8.623, 4.17], [0.555, 10.658, 6.597], [8.246, 3.188, 3.5], [5.173, 1.029, 7.328], [1.093, 0.612, 9.564], [5.798, 7.779, 10.617], [3.621, 9.729, 9.123], [7.277, 7.421, 6.509], [1.995, 2.34, 7.665], [8.809, 4.361, 6.281], [3.018, 1.043, 0.413], [10.438, 7.087, 2.776], [8.277, 5.755, 3.748], [0.409, 2.715, 5.465], [9.813, 6.833, 8.164], [3.104, 4.696, 8.727], [8.764, 6.652, 0.217], [5.428, 8.841, 7.709], [8.484, 0.976, 10.064], [0.36, 2.058, 1.366], [0.664, 4.686, 7.445], [1.167, 3.429, 10.175], [7.291, 2.572, 8.519], [7.763, 9.969, 6.77]], "O": [[10.048, 2.228, 7.941], [1.884, 9.119, 0.312], [3.284, 6.965, 10.381], [1.568, 7.915, 6.939], [0.792, 6.624, 0.396], [10.03, 8.977, 9.937], [7.135, 0.131, 3.442], [8.506, 1.48, 5.742], [1.028, 8.66, 4.485], [5.316, 10.427, 0.981], [9.233, 3.528, 10.207], [2.943, 9.862, 5.659], [4.338, 6.281, 5.731], [1.918, 6.116, 4.262], [6.325, 10.494, 9.211], [3.807, 4.488, 1.047], [3.017, 4.187, 5.926], [5.916, 8.597, 2.548], [10.101, 10.27, 1.701], [6.178, 2.024, 5.268], [5.756, 4.844, 9.846], [5.968, 9.017, 5.009], [3.194, 1.897, 5.248], [4.766, 6.582, 8.12], [7.465, 5.409, 8.41], [7.824, 9.506, 1.158], [1.621, 0.549, 3.278], [6.41, 4.471, 1.689], [7.764, 8.103, 9.102], [9.938, 4.688, 1.571], [2.382, 7.613, 2.259], [10.005, 6.683, 5.549], [4.446, 10.679, 3.524], [9.764, 0.685, 3.717], [4.827, 2.298, 2.142], [5.626, 1.957, 10.493], [5.364, 3.951, 7.219], [4.486, 4.469, 3.563]], "Si": [[0.9, 1.034, 7.916], [2.467, 10.344, 10.129], [1.558, 1.856, 0.069], [8.484, 4.361, 4.654], [7.121, 8.78, 7.789], [5.741, 9.8, 3.599], [2.04, 2.828, 6.008], [10.288, 3.625, 6.69], [7.575, 8.81, 5.489], [6.191, 9.003, 0.986], [0.239, 0.785, 2.525], [4.903, 10.365, 8.22], [4.658, 1.228, 0.931], [4.905, 3.963, 2.095], [6.817, 1.267, 9.667], [9.336, 7.608, 9.509], [10.098, 6.382, 1.239], [1.51, 9.224, 6.001], [1.706, 3.879, 8.577], [6.431, 4.133, 8.489], [9.324, 7.068, 4.099], [10.501, 3.49, 0.552], [2.113, 7.566, 0.658], [1.319, 7.389, 3.48], [8.897, 2.341, 9.162]]}}, "structure_relaxed_by_dft": {"cubic_cell_side_angstrom": 10.671, "positions_angstrom": {"Al": [[9.18, 10.15, 0.136], [5.338, 7.43, 6.539], [4.741, 2.371, 6.2], [6.981, 1.042, 6.683], [2.99, 0.325, 4.35], [10.164, 1.032, 5.432], [8.636, 9.875, 2.838], [7.984, 4.568, 2.301], [0.454, 6.563, 7.011], [8.515, 6.128, 7.074], [6.97, 6.43, 10.049], [3.994, 5.21, 7.244], [7.533, 1.717, 4.209], [3.432, 5.34, 4.55], [3.968, 5.223, 10.169], [4.472, 7.975, 9.256]], "N": [[8.592, 8.61, 4.165], [0.548, 10.637, 6.594], [8.236, 3.177, 3.477], [5.163, 1.051, 7.328], [1.085, 0.614, 9.563], [5.776, 7.751, 10.604], [3.6, 9.717, 9.105], [7.265, 7.42, 6.503], [1.987, 2.332, 7.653], [8.781, 4.351, 6.265], [3.007, 1.035, 0.438], [10.428, 7.078, 2.781], [8.264, 5.745, 3.74], [0.403, 2.709, 5.45], [9.807, 6.814, 8.158], [3.105, 4.684, 8.71], [8.748, 6.639, 0.22], [5.406, 8.833, 7.693], [8.467, 0.98, 10.052], [0.354, 2.069, 1.38], [0.667, 4.676, 7.42], [1.162, 3.425, 10.16], [7.285, 2.572, 8.498], [7.748, 9.964, 6.763]], "O": [[10.035, 2.223, 7.935], [1.88, 9.103, 0.332], [3.276, 6.954, 10.353], [1.578, 7.895, 6.935], [0.796, 6.603, 0.404], [10.016, 8.963, 9.917], [7.116, 0.126, 3.434], [8.488, 1.489, 5.737], [1.033, 8.642, 4.483], [5.309, 10.405, 0.98], [9.216, 3.536, 10.193], [2.943, 9.846, 5.66], [4.34, 6.271, 5.717], [1.911, 6.093, 4.273], [6.328, 10.458, 9.184], [3.8, 4.471, 1.032], [3.034, 4.164, 5.917], [5.903, 8.567, 2.546], [10.085, 10.261, 1.695], [6.161, 2.02, 5.244], [5.749, 4.835, 9.82], [5.951, 9.007, 5.004], [3.188, 1.884, 5.239], [4.773, 6.572, 8.106], [7.469, 5.403, 8.39], [7.809, 9.49, 1.159], [1.611, 0.551, 3.288], [6.412, 4.475, 1.661], [7.747, 8.073, 9.087], [9.901, 4.684, 1.583], [2.401, 7.581, 2.263], [9.968, 6.673, 5.565], [4.422, 10.648, 3.497], [9.733, 0.671, 3.719], [4.85, 2.295, 2.14], [5.595, 1.941, 10.452], [5.363, 3.945, 7.194], [4.495, 4.471, 3.548]], "Si": [[0.896, 1.028, 7.916], [2.455, 10.325, 10.124], [1.555, 1.857, 0.082], [8.461, 4.346, 4.636], [7.101, 8.786, 7.793], [5.727, 9.782, 3.588], [2.031, 2.816, 5.995], [10.264, 3.624, 6.667], [7.564, 8.804, 5.484], [6.175, 8.976, 0.983], [0.231, 0.792, 2.531], [4.88, 10.358, 8.199], [4.646, 1.222, 0.935], [4.91, 3.96, 2.079], [6.802, 1.26, 9.639], [9.323, 7.589, 9.496], [10.078, 6.381, 1.244], [1.507, 9.21, 6.001], [1.706, 3.876, 8.557], [6.429, 4.132, 8.464], [9.305, 7.056, 4.102], [10.486, 3.495, 0.557], [2.116, 7.548, 0.662], [1.325, 7.369, 3.481], [8.881, 2.343, 9.154]]}}, "run_times": ["melt and quench on the learned potential PET-MAD-S 1.6 (with VASP's single points, to correct its pressure), 6 runs (98 to 103 atoms): 3,470 to 6,660 s each on 4 vCPUs (AMD EPYC, Intel Xeon).", "r²SCAN+rVV10 relaxation in VASP, 6 runs (98 to 103 atoms): 245 to 435 s each on 16 vCPUs (AMD EPYC, Intel Xeon).", "r²SCAN response to a field in VASP, 4 runs (98 to 103 atoms): 408 to 791 s each on 16 vCPUs (AMD EPYC, Intel Xeon).", "r²SCAN+rVV10 force constants in VASP, 4 runs (98 to 103 atoms): 417 to 1,457 s each on 16 vCPUs (AMD EPYC).", "r²SCAN+rVV10 elastic constants in VASP, 6 runs (98 to 103 atoms): 491 to 799 s each on 16 vCPUs (AMD EPYC, Intel Xeon).", "HSE06 levels in VASP, 4 runs (98 to 103 atoms): 89 to 153 s each on 16 vCPUs (AMD EPYC, Intel Xeon).", "r²SCAN optical spectrum in VASP, 4 runs (98 to 103 atoms): 391 to 631 s each on 16 vCPUs (AMD EPYC, Intel Xeon)."]}